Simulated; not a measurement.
{"formula": "Tl2CaPaSe4", "space_group": "P2/m", "property": "relaxed structure and formation energy", "method": {"name": "r²SCAN+rVV10", "program": "dft", "known_error": "On compounds of Pa to Cm in our tests, with or without rVV10, it missed over 50 measured formation enthalpies by 0.07 to 0.08 eV per atom and 147 volumes by 2.2% on average. Its competing phases and elements may have used any of our builds. Put on one zero, their energies agreed within 0.13 meV per atom in nine of ten, but about one magnetic run in fifty ended in another state."}, "notes": ["A learned potential took the relaxation's first steps, and DFT finished it. No distortion of lower symmetry was looked for, except any that an order of spins or orbitals brings, so the crystal may be unstable against one.", "In our tests the cohesive energies of Th to Cm missed by up to 1 eV per atom.", "Without spin–orbit coupling, which lowers free atoms of Tl, Pb, Bi and Po, the cohesive energy is too high.", "A label such as Tl1 counts that element's sites, in the structure's order.", "The formation energy is relative to hcp Tl, fcc Ca, tetragonal Pa and trigonal Se.", "A partly filled 5f shell has several states in r²SCAN, and a calculation can end in one that is up to 0.1 eV per atom above the lowest, with another gap and another ranking of the magnetic orders.", "The moments on protactinium are the spins alone, without the orbital moment, which opposes the spin and is usually as large or larger. The real moments on protactinium, and their order, may be quite different, or they may vanish.", "Protactinium has no stable isotope, so this crystal is radioactive.", "r²SCAN+rVV10 can choose the wrong magnetic order, or give one to a crystal that really has none."], "structure": {"cell": {"a": 7.27, "b": 4.254, "c": 8.044, "beta": 107.65}, "sites": [["Tl", "1a", 0, 0, 0], ["Tl", "1e", 0.5, 0.5, 0], ["Ca", "1f", 0, 0.5, 0.5], ["Pa", "1g", 0.5, 0, 0.5], ["Se", "2m", 0.2478, 0, 0.7075], ["Se", "2n", 0.2718, 0.5, 0.291]], "relaxed_in": "r²SCAN+rVV10", "before_relaxation": {"source": "a calculated one from the Alexandria database", "space_group": "P2/m", "cell": {"a": 7.359, "b": 4.248, "c": 8.139, "beta": 107.32}, "sites": [["Tl", "1a", 0, 0, 0], ["Tl", "1e", 0.5, 0.5, 0], ["Ca", "1f", 0, 0.5, 0.5], ["Pa", "1g", 0.5, 0, 0.5], ["Se", "2m", 0.2495, 0, 0.7049], ["Se", "2n", 0.2758, 0.5, 0.2942]]}}, "values": {"formation_energy_eV_per_atom": -1.381, "cohesive_energy_eV_per_atom": 4.45, "band_gap_eV": 0.66, "gap_is_direct": true, "least_direct_gap_eV": 0.66, "density_g_per_cm3": 6.97, "volume_Å3_per_atom": 29.63, "magnetic_order": "antiferromagnetic", "kind_of_order_is_decided_in_this_method": true, "net_moment_μB_per_formula_unit": 0.0, "dimensions_of_bonding": 3, "is_polar": false, "nearest_neighbours_Å": {"Pa–Se": 2.83, "Ca–Se": 2.96, "Tl–Se": 3.25}, "neighbours": {"Tl1": "6 Se (4 at 3.33 and 2 at 3.37 Å) [TlSe₆ octahedron, angles 79 to 101°]", "Tl2": "6 Se (2 at 3.25 and 4 at 3.29 Å) [TlSe₆ octahedron, angles 77 to 103°]", "Ca": "6 Se at 2.96 Å [CaSe₆ octahedron, angles 86 to 94°]", "Pa": "6 Se (2 at 2.83 and 4 at 2.90 Å) [PaSe₆ octahedron, angles 86 to 94°]", "Se1": "1 Pa at 2.83 Å, 2 Ca at 2.96 Å and 3 Tl (2 at 3.29 and 1 at 3.37 Å)", "Se2": "2 Pa at 2.90 Å, 1 Ca at 2.96 Å and 3 Tl (1 at 3.25 and 2 at 3.33 Å)"}}, "notes_on_the_results": {"notes": ["Through its 6 Se, Tl1 shares edges with 6 Tl, 4 Ca and 2 Pa, and corners with 6 Pa. Through its 6 Se, Tl2 shares edges with 6 Tl, 2 Ca and 4 Pa, and corners with 6 Ca. Through its 6 Se, Ca shares edges with 6 Tl, 2 Ca and 4 Pa, and corners with 6 Tl. Through its 6 Se, Pa shares edges with 6 Tl, 4 Ca and 2 Pa, and corners with 6 Tl.", "No energy above the hull was calculated in this method.", "Its gap is called direct or indirect in the zone of the magnetic cell, which is twice as large as the crystal's primitive cell and folds its bands. r²SCAN puts the filled 5f levels of protactinium too high and the empty ones too low, so the real gap may be much wider than r²SCAN's. The calculation leaves out spin–orbit coupling, which may narrow or close its gap. In our tests on 202 insulators with thallium, it took 0.15 eV off the gap in the median, and up to 1.0.", "The f electrons can settle in several states here, and a plain start needn't reach the lowest. So after a first relaxation and search of the magnetic orders, the DFT code searched for it, on coarse settings and with no symmetry imposed. The r²SCAN+rVV10 structure and order were then found again, starting from that search's orbitals. A lower state may still exist, as in a larger cell. Each search of the orbitals was also tried with a negligible U, of 10⁻⁶ eV, which can change where it ends. The crystal isn't compared with competing phases, since their orbitals weren't searched in that way. The ground state wasn't run with spin–orbit coupling, since such a run can't be started from chosen orbitals here."]}, "run_times": {"relaxation_and_ground_state": ["The learned potential PET-MAD, first guess at the structure, which DFT may not use (8 atoms): 9 s on 4 vCPUs (AMD EPYC).", "r²SCAN+rVV10 single point, 2 runs (8 atoms): 12 s (200 k-points, light settings) and 13 s (36 k-points, spin-polarised) on 4 vCPUs (Intel Xeon).", "r²SCAN+rVV10 single point, 16 runs (spin-polarised, light settings): from 7 s (8 atoms, 210 k-points) to 35 s (32 atoms, 56 k-points) on 16 vCPUs, summing to 5.0 min.", "r²SCAN+rVV10 relaxation, 4 runs (spin-polarised): from 26 s (8 atoms, 168 k-points, 7 steps) to 53 s (8 atoms, 384 k-points, 3 steps) on 16 vCPUs (Intel Xeon), summing to 2.8 min.", "r²SCAN+rVV10 search for the lowest filling of the orbitals, 2 runs (16 atoms, 6 k-points, spin-polarised, light settings): 28 to 38 s each on 8 vCPUs (Intel Xeon).", "r²SCAN+rVV10 search for the lowest filling of the orbitals, 4 runs (spin-polarised, light settings): from 70 s to 2.9 min (both of those: 8 atoms, 12 k-points) on 4 vCPUs (Intel Xeon), summing to 7.3 min.", "r²SCAN+rVV10 single point (16 atoms, 40 k-points, spin-polarised): 2.5 min on 8 vCPUs (Intel Xeon).", "r²SCAN+rVV10 single point, 15 runs: from 14 s (8 atoms, 80 k-points, light settings) to 6.2 min (16 atoms, 48 k-points, spin-polarised) on 4 vCPUs (Intel Xeon), summing to 25 min.", "r²SCAN+rVV10 relaxation, 3 runs (8 atoms, spin-polarised): from 3.0 min (168 k-points, 2 steps) to 6.0 min (80 k-points, 8 steps) on 4 vCPUs (Intel Xeon), summing to 13 min.", "r²SCAN+rVV10 relaxation (16 atoms, 84 k-points, spin-polarised, 2 steps): 2.7 min on 16 vCPUs (Intel Xeon).", "r²SCAN+rVV10 single point with band energies (16 atoms, 84 k-points, bands at 110 k-points, spin-polarised): 2.0 min on 16 vCPUs (Intel Xeon).", "r²SCAN+rVV10 single point with band energies (16 atoms, 84 k-points, bands at 49 k-points, spin-polarised): 12 min on 4 vCPUs (Intel Xeon).", "Together these used 7.7 vCPU-hours."]}}